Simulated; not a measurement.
{"formula": "Bi4Si3O12", "space_group": "I-43d", "property": "electronic permittivity and Born charges", "method": {"name": "HSE06 perturbation theory, with the ions held, on the structure from r²SCAN", "program": "dft", "known_error": "In our tests of HSE06 on 19 crystals without moments, the electronic permittivity was typically 2% from the measured one, and at worst 35% too low."}, "notes": ["The indices and the reflectance, at normal incidence, hold well below the gap and above the vibrations, and the polarisability is by Clausius and Mossotti's relation.", "Tensors have x along a and y in the plane of a and b, and a Born tensor is that of the atom at its site's listed position, with a row for each direction of the field.", "The structure's stability wasn't tested in HSE06.", "The values leave out spin–orbit coupling.", "The remaining notes are on the crystal's structure and ground state.", "With spin–orbit coupling a gap in r²SCAN is usually too narrow, so it needn't be nearer the real one than the gap without."], "caution": "The crystal's structure or ground state is in some doubt; see the notes after the results.", "values": {"electronic_permittivity": 3.76, "refractive_index": 1.94, "principal_refractive_indices": [1.94, 1.94, 1.94], "birefringence": 0.0, "reflectance_below_the_gap": 0.102, "electronic_polarisability_Å3_per_formula_unit": 31.4, "electronic_permittivity_tensor": [[3.76, 0, 0], [0, 3.76, 0], [0, 0, 3.76]], "born_charges_e": [{"site": "Bi", "mean": 4.27, "tensor": [[4.27, -0.44, -0.24], [-0.24, 4.27, -0.44], [-0.44, -0.24, 4.27]]}, {"site": "Si", "mean": 3.67, "tensor": [[3.29, 0, 0], [0, 3.86, -0.18], [0, 0.18, 3.86]]}, {"site": "O", "mean": -2.34, "tensor": [[-3.05, 0.67, -0.44], [0.11, -2.57, 0.34], [-0.54, 0.58, -1.39]]}]}, "measured": ["The measured refractive index is 2.05, for visible light (assessed by Fleischer et al., U.S. Geological Survey Bulletin 1627, 1984).", "An index that is measured with visible or near-infrared light lies above its long-wavelength limit, and the more so the nearer the light is to the gap.", "Measured: refractive index 2.05 (eulytine, at 589 nm)."], "structure": {"cell": {"a": 10.311}, "sites": [["Bi", "16c", 0.0839, 0.0839, 0.0839], ["Si", "12a", 0.375, 0, 0.25], ["O", "48e", 0.038, 0.1179, 0.6903]], "relaxed_in": "r²SCAN", "starting_structure": "a measured one from the Crystallography Open Database"}, "ground_state": {"method": "r²SCAN", "program": "dft", "energy_above_hull_meV_per_atom": 0, "magnetic_order": "none"}, "notes_on_the_results": {"notes": ["The remaining notes are on the crystal's structure and ground state.", "The ground state's band edges weren't searched for again with spin–orbit coupling, so its gap with that may be too wide.", "Without spin–orbit coupling, a wide gap in r²SCAN of an oxide of Bi is typically within about 10% of the measured edge of absorption."]}, "run_times": {"this_property": ["HSE06 single point (38 atoms, 2×2×2 k-mesh): 35 s on 16 vCPUs (AMD EPYC).", "HSE06 DFPT permittivity and Born charges with their ground state (38 atoms, 2×2×2 k-mesh): 2.5 min on 16 vCPUs (AMD EPYC).", "Together these used 49 vCPU-minutes."]}}